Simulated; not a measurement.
{"material": "Ta on diamond(110)", "family": "contacts to diamond", "design": {"semiconductor": "diamond", "face": "(110)", "contact": "Ta", "termination": null}, "name": "Ta on diamond(110)", "semiconductor": "diamond", "semiconductor_face": "(110)", "contact": "Ta", "contact_structure": "bcc", "contact_space_group": "Im-3m", "spin": "none, so any magnetic order is left out", "terminating_element": null, "segregated_element": null, "method": "Periodic cells of alternating semiconductor and contact, each with two interfaces and its own orientation of the contact, which takes the strain. The learned potential PET-MAD chose each cell's endings and arrangement. Our DFT code then relaxed all but the semiconductor's middle in r²SCAN (PAW, 480 eV). A barrier joins r²SCAN's Fermi level to the bulk's HSE06 band edges through the electrostatic potential in that middle, with spin–orbit coupling in the valence edge. It and the interface energy are means of the cell's two interfaces. The interface energy is against the bulk semiconductor and the strained contact, whose strain energy is the learned potential's, at the chemical potentials given, and against the pure element for any added atoms. A relaxation has settled once its forces are under 0.12 eV/Å and the next step promises under 0.03 eV, or once they are under 0.35 eV/Å and two steps have gained under 0.03 eV.", "check_against_measurements": {"summary": "This method failed its comparison with measurements on such contacts. Against published hole barriers of 38 contacts on bare or terminated diamond, it was 0.62 eV off (root mean square), and 0.31 eV too high on average. The difference between two contacts or terminations was 0.66 eV off, which ties with the 0.67 eV of predicting none. Compounds and interface energies are unchecked. That comparison came before terminated faces were made to keep their order, and a rerun of most of those cases was no better. The calculated gap is 5.30 eV, against a measured 5.47 (as quoted by Baumann and Nemanich, Journal of Applied Physics 83, 2072, 1998). So these values are this method's, and aren't known to be a real contact's.", "properties": {}}, "notes": ["every interface is clean and at 0 K; the search lets the outer 3 to 4 Å of each crystal mix, which for a reactive metal can take up most or all of the contact, as that may be only 11 Å thick", "the search is short and can miss the lowest arrangement, and the barriers have no image lowering or band bending", "the k-mesh is shifted to leave out the zone's centre, so states at a band's very edge aren't sampled; a negative barrier means that the Fermi level lies in the band, and its size is rough", "VASP supplied the band edges' small steps from the k-mesh to the true extrema, and the spin–orbit shift"], "caution": "Some of these results are doubtful; see the notes after them.", "electron_barrier_eV": 4.28, "hole_barrier_eV": 1.01, "hse06_band_gap_eV": 5.3, "interface_energy_J_per_m2": 2.85, "values_are": "means over the cells", "cells_without_a_result": 0, "barrier_standard_error_eV": 0.08, "barrier_standard_error_is": "from the 0.14 eV by which such a contact's cells usually scatter", "chemical_potentials_against_the_elements_eV": {"C": 0.0, "Ta": 0.0}, "cells": [{"contact_face": "(110)", "contact_strains_percent": [3.7, -4.0], "area_angstrom2": 53.8, "formula": "C193Ta42", "electron_barrier_eV": 4.19, "hole_barrier_eV": 1.1, "interface_energy_J_per_m2": 2.75, "k_mesh": [4, 4, 1], "largest_force_eV_per_angstrom": 0.159, "relaxation_settled": true, "thickest_mixed_layer_angstrom": 0.4, "contact_atoms": 42, "contact_atoms_over_3.6_angstrom_from_the_semiconductors": 24, "structure_from_the_learned_potential": {"lattice_angstrom": [[0.0, 7.121, 0.0], [-7.553, -3.561, 0.0], [-3.66, 1.243, 34.578]], "species": ["Ta", "Ta", "Ta", "Ta", "Ta", "Ta", "Ta", "C", "Ta", "Ta", "Ta", "Ta", "Ta", "Ta", "Ta", "C", "C", "C", "C", "C", "C", "C", "C", "C", "C", "C", "C", "C", "C", "C", "C", "C", "C", "C", "C", "C", "C", "C", "C", "C", "C", "C", "C", "C", "C", "C", "C", "C", "C", "C", "C", "C", "C", "C", "C", "C", "C", "C", "C", "C", "C", "C", "C", "C", "C", "C", "C", "C", "C", "C", "C", "C", "C", "C", "C", "C", "C", "C", "C", "C", "C", "C", "C", "C", "C", "C", "C", "C", "C", "C", "C", "C", "C", "C", "C", "C", "C", "C", "C", "C", "C", "C", "C", "C", "C", "C", "C", "C", "C", "C", "C", "C", "C", "C", "C", "C", "C", "C", "C", "C", "C", "C", "C", "C", "C", "C", "C", "C", "C", "C", "C", "C", "C", "C", "C", "C", "C", "C", "C", "C", "C", "C", "C", "C", "C", "C", "C", "C", "C", "C", "C", "C", "C", "C", "C", "C", "C", "C", "C", "C", "C", "C", "C", "C", "C", "C", "C", "C", "C", "C", "C", "C", "C", "C", "C", "C", "C", "C", "C", "C", "C", "C", "C", "C", "C", "C", "C", "C", "C", "C", "C", "C", "C", "C", "C", "C", "C", "C", "C", "C", "C", "C", "C", "C", "C", "C", "C", "Ta", "Ta", "Ta", "Ta", "Ta", "Ta", "Ta", "Ta", "Ta", "Ta", "Ta", "Ta", "Ta", "Ta", "Ta", "Ta", "Ta", "Ta", "Ta", "Ta", "Ta", "Ta", "Ta", "Ta", "Ta", "Ta", "Ta", "Ta"], "cartesian_positions_angstrom": [[-3.773, -1.328, -13.889], [-0.554, 5.304, -13.858], [-7.049, -0.8, -13.793], [-2.707, 3.254, -13.792], [-1.587, 0.725, -13.744], [-4.85, 1.25, -13.774], [-5.95, 3.816, -13.725], [-4.886, 1.169, -11.716], [-2.304, 5.509, -11.468], [-5.269, -0.963, -11.409], [-1.116, 3.133, -11.358], [-6.818, 1.658, -11.325], [-4.263, 3.342, -11.305], [-7.439, -2.835, -11.264], [-2.909, 0.939, -11.232], [-3.796, -1.753, -9.476], [-1.273, 1.781, -9.439], [-1.244, 5.376, -9.437], [-2.527, -0.882, -9.429], [-0.01, 2.631, -9.428], [-6.297, -1.763, -9.43], [-2.522, 2.65, -9.432], [-7.535, 2.672, -9.418], [-3.771, 1.824, -9.384], [-5.043, 2.628, -9.37], [-5.05, -0.906, -9.348], [-6.295, 1.816, -9.308], [-3.776, 4.449, -8.209], [-2.512, 3.584, -8.21], [-1.259, 4.453, -8.206], [-7.563, 0.011, -8.196], [-1.25, 0.879, -8.193], [-2.51, 0.014, -8.189], [-6.284, -2.679, -8.186], [-5.028, 3.572, -8.179], [-7.542, -3.548, -8.185], [-3.775, 0.88, -8.169], [-5.04, 0.018, -8.169], [-6.305, 0.873, -8.156], [-3.771, -1.775, -6.928], [-1.258, 5.343, -6.929], [-1.25, 1.781, -6.93], [-2.515, -0.89, -6.932], [0.003, 2.671, -6.934], [-2.506, 2.674, -6.929], [-6.29, -1.776, -6.923], [-7.551, 2.669, -6.921], [-3.77, 1.786, -6.914], [-5.028, 2.678, -6.913], [-5.032, -0.882, -6.917], [-6.288, 1.782, -6.907], [-3.773, 4.446, -5.669], [-1.248, 4.447, -5.67], [-6.298, -2.675, -5.67], [-2.51, 3.568, -5.672], [-1.257, 0.89, -5.669], [-7.541, -0.003, -5.67], [-7.556, -3.564, -5.662], [-2.515, -0.002, -5.666], [-6.284, 0.892, -5.661], [-3.774, 0.889, -5.661], [-5.035, 3.56, -5.657], [-5.029, -0.005, -5.652], [-3.764, 5.34, -4.408], [-6.289, -1.781, -4.41], [-2.516, 2.672, -4.413], [-7.552, -0.893, -4.406], [-1.25, 5.337, -4.411], [-1.259, 1.781, -4.409], [0.005, 6.227, -4.406], [-2.506, -0.893, -4.404], [-5.025, -0.898, -4.404], [-6.29, 1.777, -4.404], [-3.773, 1.781, -4.405], [-5.032, 2.668, -4.4], [0.0, 0.0, -3.147], [-1.259, 4.451, -3.147], [0.0, 3.561, -3.147], [-1.259, 0.89, -3.147], [-5.036, 3.561, -3.147], [-6.294, 0.89, -3.147], [-5.036, 0.0, -3.147], [-6.294, -2.67, -3.147], [-2.518, 3.561, -3.147], [-3.777, 0.89, -3.147], [-2.518, 0.0, -3.147], [-3.777, 4.451, -3.147], [-6.294, -1.78, -1.888], [0.0, 6.231, -1.888], [-6.294, 1.78, -1.888], [0.0, 2.67, -1.888], [-3.777, -1.78, -1.888], [-5.036, 2.67, -1.888], [-3.777, 1.78, -1.888], [-5.036, -0.89, -1.888], [-1.259, 5.341, -1.888], [-2.518, 2.67, -1.888], [-1.259, 1.78, -1.888], [-2.518, -0.89, -1.888], [-5.036, 0.0, -0.629], [-6.294, -2.67, -0.629], [-5.036, 3.561, -0.629], [-6.294, 0.89, -0.629], [-2.518, 0.0, -0.629], [-3.777, 4.451, -0.629], [-2.518, 3.561, -0.629], [-3.777, 0.89, -0.629], [0.0, 0.0, -0.629], [-1.259, 4.451, -0.629], [0.0, 3.561, -0.629], [-1.259, 0.89, -0.629], [-3.777, 1.78, 0.629], [-5.036, -0.89, 0.629], [-3.777, -1.78, 0.629], [-5.036, 2.67, 0.629], [-1.259, 1.78, 0.629], [-2.518, -0.89, 0.629], [-1.259, 5.341, 0.629], [-2.518, 2.67, 0.629], [-6.294, -1.78, 0.629], [-7.553, 2.67, 0.629], [-6.294, 1.78, 0.629], [-7.553, -0.89, 0.629], [-2.518, 3.561, 1.888], [-3.777, 0.89, 1.888], [-2.518, 0.0, 1.888], [-3.777, 4.451, 1.888], [0.0, 3.561, 1.888], [-1.259, 0.89, 1.888], [0.0, 0.0, 1.888], [-1.259, 4.451, 1.888], [-5.036, 0.0, 1.888], [-6.294, -2.67, 1.888], [-5.036, 3.561, 1.888], [-6.294, 0.89, 1.888], [-1.259, 5.341, 3.147], [-2.518, 2.67, 3.147], [-1.259, 1.78, 3.147], [-2.518, -0.89, 3.147], [-6.294, 1.78, 3.147], [-7.553, -0.89, 3.147], [-6.294, -1.78, 3.147], [-7.553, 2.67, 3.147], [-3.777, 1.78, 3.147], [-5.036, -0.89, 3.147], [-3.777, -1.78, 3.147], [-5.036, 2.67, 3.147], [-7.551, 0.002, 4.401], [-7.555, -3.563, 4.406], [-1.258, 4.45, 4.409], [-6.3, -2.668, 4.404], [-5.039, 0.004, 4.407], [-3.777, 0.887, 4.407], [-6.295, 0.896, 4.409], [-2.519, 3.564, 4.406], [-3.784, 4.446, 4.406], [-1.259, 0.888, 4.406], [-2.517, -0.001, 4.411], [-5.044, 3.56, 4.406], [-7.562, -0.888, 5.654], [-5.038, -0.884, 5.665], [-6.297, -1.774, 5.652], [0.0, 6.231, 5.668], [-2.524, 2.676, 5.668], [-6.293, 1.782, 5.672], [-1.269, 1.782, 5.661], [-3.774, 1.777, 5.671], [-3.782, -1.782, 5.665], [-1.259, 5.342, 5.673], [-2.521, -0.894, 5.673], [-5.031, 2.669, 5.67], [-7.564, 0.005, 6.902], [-6.298, -2.662, 6.904], [-6.295, 0.892, 6.928], [-1.258, 0.891, 6.923], [-0.002, 7.118, 6.927], [-5.03, 0.01, 6.924], [-2.523, 3.559, 6.93], [-3.786, 4.448, 6.925], [-5.045, 3.56, 6.934], [-2.514, -0.0, 6.934], [-1.272, 4.454, 6.939], [-3.772, 0.894, 6.942], [0.001, 2.664, 8.15], [-6.294, -1.759, 8.152], [-1.253, 1.79, 8.179], [-5.036, -0.886, 8.182], [-2.512, 2.658, 8.192], [0.016, 6.229, 8.206], [-3.779, -1.765, 8.188], [-6.292, 1.795, 8.196], [-5.035, 2.668, 8.214], [-2.518, -0.897, 8.215], [-1.249, 5.36, 8.216], [-3.774, 1.802, 8.211], [-7.547, 0.015, 9.325], [-6.298, -2.677, 9.323], [-2.511, 3.576, 9.393], [-3.779, 4.443, 9.396], [-1.254, 0.87, 9.424], [-6.302, 0.868, 9.424], [-7.546, -3.519, 9.428], [-5.041, 0.037, 9.426], [-2.52, 0.018, 9.462], [-3.776, 0.891, 9.46], [-5.046, 3.602, 9.468], [-1.246, 4.42, 9.47], [-5.259, 1.866, 11.276], [-1.005, 6.149, 11.282], [-4.107, -0.639, 11.313], [-2.168, 1.526, 11.317], [-7.438, 0.018, 11.379], [-6.377, -2.696, 11.381], [-3.125, 4.008, 11.413], [-6.909, 2.218, 13.639], [-5.798, -0.34, 13.698], [-0.468, 1.211, 13.698], [-2.573, -0.829, 13.704], [-3.694, 1.707, 13.71], [-1.51, 3.746, 13.775], [-4.758, 4.249, 13.775], [-5.292, 1.961, 16.058], [-6.381, -2.624, 16.066], [-0.97, 6.034, 16.06], [-3.133, 3.994, 16.088], [-7.441, -0.072, 16.064], [-2.056, 1.452, 16.067], [-4.208, -0.581, 16.061], [-6.878, 2.221, 18.419], [-0.445, 1.192, 18.443], [-2.609, -0.833, 18.414], [-4.755, 4.251, 18.444], [-1.508, 3.75, 18.432], [-3.669, 1.713, 18.462], [-5.829, -0.329, 18.412]]}, "structure_relaxed_in_r2scan": {"lattice_angstrom": [[0.0, 7.121, 0.0], [-7.553, -3.561, 0.0], [-3.652, 1.315, 34.475]], "species": ["Ta", "Ta", "Ta", "Ta", "Ta", "Ta", "Ta", "C", "Ta", "Ta", "Ta", "Ta", "Ta", "Ta", "Ta", "C", "C", "C", "C", "C", "C", "C", "C", "C", "C", "C", "C", "C", "C", "C", "C", "C", "C", "C", "C", "C", "C", "C", "C", "C", "C", "C", "C", "C", "C", "C", "C", "C", "C", "C", "C", "C", "C", "C", "C", "C", "C", "C", "C", "C", "C", "C", "C", "C", "C", "C", "C", "C", "C", "C", "C", "C", "C", "C", "C", "C", "C", "C", "C", "C", "C", "C", "C", "C", "C", "C", "C", "C", "C", "C", "C", "C", "C", "C", "C", "C", "C", "C", "C", "C", "C", "C", "C", "C", "C", "C", "C", "C", "C", "C", "C", "C", "C", "C", "C", "C", "C", "C", "C", "C", "C", "C", "C", "C", "C", "C", "C", "C", "C", "C", "C", "C", "C", "C", "C", "C", "C", "C", "C", "C", "C", "C", "C", "C", "C", "C", "C", "C", "C", "C", "C", "C", "C", "C", "C", "C", "C", "C", "C", "C", "C", "C", "C", "C", "C", "C", "C", "C", "C", "C", "C", "C", "C", "C", "C", "C", "C", "C", "C", "C", "C", "C", "C", "C", "C", "C", "C", "C", "C", "C", "C", "C", "C", "C", "C", "C", "C", "C", "C", "C", "C", "C", "C", "C", "C", "C", "C", "Ta", "Ta", "Ta", "Ta", "Ta", "Ta", "Ta", "Ta", "Ta", "Ta", "Ta", "Ta", "Ta", "Ta", "Ta", "Ta", "Ta", "Ta", "Ta", "Ta", "Ta", "Ta", "Ta", "Ta", "Ta", "Ta", "Ta", "Ta"], "cartesian_positions_angstrom": [[-3.735, -1.398, -13.829], [-0.564, 5.215, -13.787], [-7.069, -0.91, -13.768], [-2.708, 3.16, -13.757], [-1.597, 0.63, -13.747], [-4.847, 1.154, -13.774], [-5.946, 3.702, -13.71], [-4.907, 1.047, -11.697], [-2.318, 5.386, -11.441], [-5.317, -1.059, -11.415], [-1.123, 3.015, -11.377], [-6.835, 1.53, -11.294], [-4.274, 3.207, -11.294], [-7.46, -2.976, -11.292], [-2.916, 0.796, -11.249], [-3.792, -1.776, -9.453], [-1.256, 1.789, -9.455], [-1.23, 5.367, -9.42], [-2.525, -0.893, -9.443], [0.009, 2.671, -9.408], [-6.322, -1.761, -9.443], [-2.521, 2.651, -9.414], [-7.534, 2.658, -9.424], [-3.764, 1.822, -9.396], [-5.046, 2.624, -9.356], [-5.043, -0.926, -9.362], [-6.282, 1.811, -9.297], [-3.774, 4.434, -8.211], [-2.507, 3.581, -8.204], [-1.256, 4.45, -8.202], [-7.559, 0.013, -8.183], [-1.254, 0.876, -8.2], [-2.516, 0.005, -8.197], [-6.296, -2.681, -8.201], [-5.035, 3.572, -8.181], [-7.546, -3.55, -8.187], [-3.777, 0.874, -8.184], [-5.035, 0.001, -8.181], [-6.298, 0.869, -8.154], [-3.776, -1.782, -6.936], [-1.259, 5.342, -6.928], [-1.261, 1.78, -6.933], [-2.517, -0.896, -6.931], [-0.003, 2.666, -6.927], [-2.518, 2.667, -6.935], [-6.295, -1.782, -6.932], [-7.553, 2.666, -6.924], [-3.776, 1.779, -6.925], [-5.036, 2.668, -6.915], [-5.034, -0.897, -6.92], [-6.293, 1.774, -6.9], [-3.776, 4.447, -5.67], [-1.259, 4.448, -5.668], [-6.294, -2.672, -5.668], [-2.517, 3.559, -5.673], [-1.259, 0.886, -5.669], [-7.555, -0.004, -5.665], [-7.553, -3.563, -5.667], [-2.517, -0.002, -5.671], [-6.294, 0.884, -5.654], [-3.774, 0.888, -5.663], [-5.035, 3.559, -5.664], [-5.032, -0.003, -5.665], [-3.776, 5.34, -4.41], [-6.294, -1.781, -4.408], [-2.519, 2.67, -4.408], [-7.554, -0.892, -4.406], [-1.26, 5.339, -4.408], [-1.26, 1.779, -4.409], [-0.001, 6.229, -4.405], [-2.518, -0.89, -4.408], [-5.034, -0.89, -4.406], [-6.295, 1.777, -4.403], [-3.777, 1.78, -4.407], [-5.036, 2.67, -4.403], [0.0, 0.0, -3.147], [-1.259, 4.451, -3.147], [0.0, 3.561, -3.147], [-1.259, 0.89, -3.147], [-5.036, 3.561, -3.147], [-6.294, 0.89, -3.147], [-5.036, 0.0, -3.147], [-6.294, -2.67, -3.147], [-2.518, 3.561, -3.147], [-3.777, 0.89, -3.147], [-2.518, 0.0, -3.147], [-3.777, 4.451, -3.147], [-6.294, -1.78, -1.888], [0.0, 6.231, -1.888], [-6.294, 1.78, -1.888], [0.0, 2.67, -1.888], [-3.777, -1.78, -1.888], [-5.036, 2.67, -1.888], [-3.777, 1.78, -1.888], [-5.036, -0.89, -1.888], [-1.259, 5.341, -1.888], [-2.518, 2.67, -1.888], [-1.259, 1.78, -1.888], [-2.518, -0.89, -1.888], [-5.036, 0.0, -0.629], [-6.294, -2.67, -0.629], [-5.036, 3.561, -0.629], [-6.294, 0.89, -0.629], [-2.518, 0.0, -0.629], [-3.777, 4.451, -0.629], [-2.518, 3.561, -0.629], [-3.777, 0.89, -0.629], [0.0, 0.0, -0.629], [-1.259, 4.451, -0.629], [0.0, 3.561, -0.629], [-1.259, 0.89, -0.629], [-3.777, 1.78, 0.629], [-5.036, -0.89, 0.629], [-3.777, -1.78, 0.629], [-5.036, 2.67, 0.629], [-1.259, 1.78, 0.629], [-2.518, -0.89, 0.629], [-1.259, 5.341, 0.629], [-2.518, 2.67, 0.629], [-6.294, -1.78, 0.629], [-7.553, 2.67, 0.629], [-6.294, 1.78, 0.629], [-7.553, -0.89, 0.629], [-2.518, 3.561, 1.888], [-3.777, 0.89, 1.888], [-2.518, 0.0, 1.888], [-3.777, 4.451, 1.888], [0.0, 3.561, 1.888], [-1.259, 0.89, 1.888], [0.0, 0.0, 1.888], [-1.259, 4.451, 1.888], [-5.036, 0.0, 1.888], [-6.294, -2.67, 1.888], [-5.036, 3.561, 1.888], [-6.294, 0.89, 1.888], [-1.259, 5.341, 3.147], [-2.518, 2.67, 3.147], [-1.259, 1.78, 3.147], [-2.518, -0.89, 3.147], [-6.294, 1.78, 3.147], [-7.553, -0.89, 3.147], [-6.294, -1.78, 3.147], [-7.553, 2.67, 3.147], [-3.777, 1.78, 3.147], [-5.036, -0.89, 3.147], [-3.777, -1.78, 3.147], [-5.036, 2.67, 3.147], [-7.555, -0.001, 4.404], [-7.555, -3.564, 4.408], [-1.26, 4.451, 4.408], [-6.296, -2.673, 4.402], [-5.035, -0.001, 4.407], [-3.776, 0.889, 4.408], [-6.294, 0.89, 4.406], [-2.519, 3.559, 4.408], [-3.777, 4.45, 4.406], [-1.261, 0.888, 4.405], [-2.519, -0.003, 4.411], [-5.036, 3.559, 4.41], [-7.554, -0.893, 5.656], [-5.037, -0.892, 5.662], [-6.295, -1.785, 5.658], [0.0, 6.227, 5.67], [-2.518, 2.666, 5.667], [-6.294, 1.776, 5.672], [-1.26, 1.776, 5.662], [-3.777, 1.778, 5.673], [-3.779, -1.784, 5.669], [-1.26, 5.339, 5.674], [-2.52, -0.896, 5.672], [-5.035, 2.666, 5.672], [-7.558, -0.001, 6.906], [-6.294, -2.673, 6.912], [-6.299, 0.888, 6.932], [-1.261, 0.886, 6.924], [0.0, 7.118, 6.929], [-5.036, 0.001, 6.922], [-2.521, 3.56, 6.923], [-3.776, 4.446, 6.927], [-5.037, 3.56, 6.934], [-2.517, -0.002, 6.935], [-1.262, 4.448, 6.937], [-3.778, 0.886, 6.938], [-0.006, 2.658, 8.156], [-6.294, -1.766, 8.159], [-1.266, 1.792, 8.171], [-5.034, -0.9, 8.174], [-2.521, 2.666, 8.192], [0.003, 6.222, 8.208], [-3.777, -1.774, 8.194], [-6.301, 1.792, 8.207], [-5.043, 2.663, 8.213], [-2.517, -0.908, 8.207], [-1.255, 5.352, 8.21], [-3.78, 1.799, 8.206], [-7.555, 0.01, 9.32], [-6.3, -2.677, 9.328], [-2.501, 3.568, 9.403], [-3.795, 4.446, 9.409], [-1.254, 0.882, 9.391], [-6.291, 0.852, 9.431], [-7.566, -3.52, 9.436], [-5.043, 0.015, 9.397], [-2.514, 0.022, 9.448], [-3.783, 0.871, 9.445], [-5.054, 3.587, 9.47], [-1.244, 4.425, 9.466], [-5.273, 1.883, 11.268], [-1.014, 6.073, 11.278], [-4.107, -0.665, 11.282], [-2.171, 1.516, 11.29], [-7.391, -0.028, 11.368], [-6.44, -2.714, 11.381], [-3.15, 3.986, 11.427], [-6.914, 2.197, 13.648], [-5.806, -0.354, 13.667], [-0.481, 1.185, 13.679], [-2.596, -0.845, 13.687], [-3.682, 1.69, 13.683], [-1.53, 3.739, 13.724], [-4.742, 4.228, 13.733], [-5.296, 1.963, 16.004], [-6.38, -2.639, 16.0], [-0.979, 6.016, 16.014], [-3.123, 3.985, 16.039], [-7.443, -0.085, 15.996], [-2.061, 1.436, 16.015], [-4.202, -0.579, 16.002], [-6.886, 2.222, 18.343], [-0.442, 1.171, 18.372], [-2.611, -0.846, 18.336], [-4.747, 4.234, 18.356], [-1.489, 3.735, 18.377], [-3.666, 1.693, 18.38], [-5.82, -0.336, 18.333]]}}, {"contact_face": "(100)", "contact_strains_percent": [2.2, -3.6], "area_angstrom2": 53.8, "formula": "C164Ta40", "electron_barrier_eV": 4.28, "hole_barrier_eV": 1.02, "interface_energy_J_per_m2": 3.02, "k_mesh": [4, 4, 1], "largest_force_eV_per_angstrom": 0.317, "relaxation_settled": true, "thickest_mixed_layer_angstrom": 2.1, "contact_atoms": 40, "contact_atoms_over_3.6_angstrom_from_the_semiconductors": 22, "structure_from_the_learned_potential": {"lattice_angstrom": [[0.0, 7.121, 0.0], [-7.553, 0.0, 0.0], [-0.436, -3.183, 31.082]], "species": ["Ta", "Ta", "Ta", "Ta", "Ta", "C", "Ta", "C", "C", "Ta", "Ta", "Ta", "Ta", "C", "C", "C", "C", "C", "C", "C", "C", "C", "C", "C", "C", "C", "C", "C", "C", "C", "C", "C", "C", "C", "C", "C", "C", "C", "C", "C", "C", "C", "C", "C", "C", "C", "C", "C", "C", "C", "C", "C", "C", "C", "C", "C", "C", "C", "C", "C", "C", "C", "C", "C", "C", "C", "C", "C", "C", "C", "C", "C", "C", "C", "C", "C", "C", "C", "C", "C", "C", "C", "C", "C", "C", "C", "C", "C", "C", "C", "C", "C", "C", "C", "C", "C", "C", "C", "C", "C", "C", "C", "C", "C", "C", "C", "C", "C", "C", "C", "C", "C", "C", "C", "C", "C", "C", "C", "C", "C", "C", "C", "C", "C", "C", "C", "C", "C", "C", "C", "C", "C", "C", "C", "C", "C", "C", "C", "C", "C", "C", "C", "C", "C", "C", "C", "C", "C", "C", "C", "C", "C", "C", "C", "C", "C", "C", "C", "C", "C", "C", "C", "C", "C", "C", "C", "C", "C", "C", "C", "C", "C", "C", "C", "Ta", "Ta", "Ta", "Ta", "Ta", "Ta", "Ta", "Ta", "Ta", "Ta", "Ta", "Ta", "Ta", "Ta", "Ta", "Ta", "Ta", "Ta", "Ta", "Ta", "Ta", "Ta", "Ta", "Ta", "Ta", "Ta", "Ta", "Ta", "Ta", "Ta"], "cartesian_positions_angstrom": [[-2.391, 4.362, -11.157], [-4.128, 0.15, -11.063], [-0.788, 1.479, -10.73], [-6.897, 5.7, -10.664], [-5.53, 2.863, -10.72], [-6.238, 0.763, -10.676], [-4.319, 5.26, -9.0], [-2.47, 4.409, -9.122], [-3.763, 0.173, -9.046], [-3.323, 2.264, -8.951], [-0.595, 3.596, -8.752], [-1.631, 6.496, -8.834], [-6.139, 0.473, -8.599], [-1.136, 1.419, -8.47], [-5.23, 3.378, -8.267], [-6.246, 4.476, -8.304], [-1.249, 1.834, -6.956], [-5.074, 2.633, -6.928], [-6.312, 5.332, -6.953], [0.008, 6.23, -6.953], [-5.064, 6.201, -6.921], [-3.796, 5.385, -6.865], [-3.766, 1.847, -6.844], [-6.334, 1.78, -6.847], [-7.55, 2.662, -6.836], [-2.546, 2.647, -6.86], [-1.225, 5.357, -6.908], [-2.5, 6.156, -6.866], [-2.524, 3.596, -5.674], [-3.798, 4.447, -5.675], [-1.252, 0.856, -5.689], [-3.786, 0.876, -5.691], [-1.256, 4.44, -5.67], [-2.514, 0.004, -5.689], [-5.045, 3.568, -5.67], [-7.549, -0.005, -5.675], [-6.308, 4.432, -5.667], [-5.048, 0.007, -5.681], [-0.016, 3.56, -5.634], [-6.305, 0.881, -5.625], [-1.265, 1.777, -4.423], [-7.554, 6.231, -4.404], [-6.293, 5.34, -4.406], [-2.523, 2.67, -4.407], [-5.048, 2.668, -4.41], [-5.032, 6.231, -4.403], [-3.778, 5.339, -4.398], [-1.262, 5.352, -4.407], [-2.524, 6.238, -4.402], [-3.784, 1.783, -4.406], [-7.56, 2.667, -4.382], [-6.302, 1.779, -4.381], [0.0, 0.0, -3.147], [-1.259, 4.451, -3.147], [0.0, 3.561, -3.147], [-1.259, 0.89, -3.147], [-5.036, 0.0, -3.147], [-6.294, 4.451, -3.147], [-5.036, 3.561, -3.147], [-6.294, 0.89, -3.147], [-2.518, 0.0, -3.147], [-3.777, 4.451, -3.147], [-2.518, 3.561, -3.147], [-3.777, 0.89, -3.147], [-6.294, 1.78, -1.888], [0.0, 6.231, -1.888], [-6.294, 5.341, -1.888], [0.0, 2.67, -1.888], [-3.777, 1.78, -1.888], [-5.036, 6.231, -1.888], [-3.777, 5.341, -1.888], [-5.036, 2.67, -1.888], [-1.259, 1.78, -1.888], [-2.518, 6.231, -1.888], [-1.259, 5.341, -1.888], [-2.518, 2.67, -1.888], [-5.036, 3.561, -0.629], [-6.294, 0.89, -0.629], [-5.036, 0.0, -0.629], [-6.294, 4.451, -0.629], [-2.518, 3.561, -0.629], [-3.777, 0.89, -0.629], [-2.518, 0.0, -0.629], [-3.777, 4.451, -0.629], [0.0, 3.561, -0.629], [-1.259, 0.89, -0.629], [0.0, 0.0, -0.629], [-1.259, 4.451, -0.629], [-3.777, 5.341, 0.629], [-5.036, 2.67, 0.629], [-3.777, 1.78, 0.629], [-5.036, 6.231, 0.629], [-1.259, 5.341, 0.629], [-2.518, 2.67, 0.629], [-1.259, 1.78, 0.629], [-2.518, 6.231, 0.629], [-6.294, 5.341, 0.629], [-7.553, 2.67, 0.629], [-6.294, 1.78, 0.629], [-7.553, 6.231, 0.629], [-2.518, 0.0, 1.888], [-3.777, 4.451, 1.888], [-2.518, 3.561, 1.888], [-3.777, 0.89, 1.888], [0.0, 0.0, 1.888], [-1.259, 4.451, 1.888], [0.0, 3.561, 1.888], [-1.259, 0.89, 1.888], [-5.036, 0.0, 1.888], [-6.294, 4.451, 1.888], [-5.036, 3.561, 1.888], [-6.294, 0.89, 1.888], [-1.259, 1.78, 3.147], [-2.518, 6.231, 3.147], [-1.259, 5.341, 3.147], [-2.518, 2.67, 3.147], [-6.294, 1.78, 3.147], [-7.553, 6.231, 3.147], [-6.294, 5.341, 3.147], [-7.553, 2.67, 3.147], [-3.777, 1.78, 3.147], [-5.036, 6.231, 3.147], [-3.777, 5.341, 3.147], [-5.036, 2.67, 3.147], [-7.547, 3.56, 4.391], [-1.257, 4.45, 4.394], [-5.034, 0.009, 4.398], [-2.521, 3.562, 4.409], [-1.256, 0.902, 4.413], [-7.556, -0.004, 4.409], [-5.032, 3.559, 4.408], [-2.517, 0.014, 4.398], [-6.288, 4.45, 4.404], [-6.299, 0.888, 4.402], [-3.778, 4.45, 4.408], [-3.777, 0.901, 4.412], [-1.266, 5.341, 5.64], [-7.547, 2.676, 5.642], [-7.556, 6.226, 5.668], [-5.035, 6.24, 5.662], [-1.26, 1.794, 5.668], [-2.52, 6.238, 5.657], [-6.287, 1.783, 5.664], [-2.521, 2.677, 5.686], [-5.03, 2.67, 5.671], [-3.777, 5.355, 5.659], [-3.773, 1.783, 5.677], [-6.289, 5.344, 5.674], [-1.264, 4.449, 6.896], [-7.556, 3.575, 6.894], [-2.526, 3.593, 6.938], [-5.044, 0.011, 6.931], [0.0, 0.025, 6.932], [-6.296, 4.432, 6.932], [-3.771, 0.889, 6.943], [-2.522, 0.011, 6.932], [-6.294, 0.886, 6.94], [-1.264, 0.876, 6.932], [-5.032, 3.574, 6.947], [-3.783, 4.464, 6.943], [-7.558, 2.625, 8.033], [-1.26, 5.4, 8.033], [-0.019, 6.231, 8.148], [-1.241, 1.788, 8.151], [-5.05, 6.213, 8.166], [-3.775, 1.815, 8.173], [-6.288, 1.793, 8.208], [-2.53, 6.232, 8.205], [-5.019, 2.659, 8.207], [-3.801, 5.372, 8.209], [-6.354, 5.326, 8.23], [-2.464, 2.69, 8.227], [-6.551, 4.667, 9.618], [-2.272, 3.351, 9.619], [-6.118, 6.93, 9.934], [-2.706, 1.092, 9.936], [-4.407, 4.013, 10.024], [-7.454, 2.587, 10.062], [-1.368, 5.439, 10.062], [-6.639, 4.772, 11.828], [-2.182, 3.24, 11.828], [-5.101, 1.85, 11.816], [-3.71, 6.168, 11.818], [-0.638, 0.449, 11.868], [-1.401, 5.414, 13.444], [-7.419, 2.596, 13.446], [-5.923, 6.883, 13.478], [-4.408, 4.013, 13.453], [-2.894, 1.135, 13.492], [-3.653, 6.148, 15.16], [-2.146, 3.296, 15.142], [-0.628, 0.448, 15.149], [-6.681, 4.718, 15.166], [-5.153, 1.87, 15.152], [-5.905, 6.896, 16.839], [-4.391, 4.005, 16.844], [-2.877, 1.166, 16.884], [-1.415, 5.445, 16.826], [-7.445, 2.53, 16.819], [-0.555, 0.432, 18.596], [-6.743, 4.706, 18.281], [-5.202, 1.83, 18.564], [-3.651, 6.145, 18.556], [-2.078, 3.373, 18.56]]}, "structure_relaxed_in_r2scan": {"lattice_angstrom": [[0.0, 7.121, 0.0], [-7.553, 0.0, 0.0], [-0.461, -3.164, 31.009]], "species": ["Ta", "Ta", "Ta", "Ta", "Ta", "C", "Ta", "C", "C", "Ta", "Ta", "Ta", "Ta", "C", "C", "C", "C", "C", "C", "C", "C", "C", "C", "C", "C", "C", "C", "C", "C", "C", "C", "C", "C", "C", "C", "C", "C", "C", "C", "C", "C", "C", "C", "C", "C", "C", "C", "C", "C", "C", "C", "C", "C", "C", "C", "C", "C", "C", "C", "C", "C", "C", "C", "C", "C", "C", "C", "C", "C", "C", "C", "C", "C", "C", "C", "C", "C", "C", "C", "C", "C", "C", "C", "C", "C", "C", "C", "C", "C", "C", "C", "C", "C", "C", "C", "C", "C", "C", "C", "C", "C", "C", "C", "C", "C", "C", "C", "C", "C", "C", "C", "C", "C", "C", "C", "C", "C", "C", "C", "C", "C", "C", "C", "C", "C", "C", "C", "C", "C", "C", "C", "C", "C", "C", "C", "C", "C", "C", "C", "C", "C", "C", "C", "C", "C", "C", "C", "C", "C", "C", "C", "C", "C", "C", "C", "C", "C", "C", "C", "C", "C", "C", "C", "C", "C", "C", "C", "C", "C", "C", "C", "C", "C", "C", "Ta", "Ta", "Ta", "Ta", "Ta", "Ta", "Ta", "Ta", "Ta", "Ta", "Ta", "Ta", "Ta", "Ta", "Ta", "Ta", "Ta", "Ta", "Ta", "Ta", "Ta", "Ta", "Ta", "Ta", "Ta", "Ta", "Ta", "Ta", "Ta", "Ta"], "cartesian_positions_angstrom": [[-2.366, 4.385, -11.175], [-4.114, 0.168, -10.979], [-0.739, 1.474, -10.734], [-6.877, 5.762, -10.675], [-5.532, 2.869, -10.679], [-6.201, 0.786, -10.637], [-4.262, 5.293, -8.971], [-2.439, 4.428, -9.115], [-3.705, 0.224, -8.94], [-3.265, 2.339, -9.03], [-0.566, 3.58, -8.678], [-1.627, 6.456, -8.831], [-6.182, 0.452, -8.582], [-1.106, 1.437, -8.493], [-5.244, 3.353, -8.31], [-6.206, 4.498, -8.321], [-1.239, 1.825, -6.927], [-5.065, 2.659, -6.922], [-6.291, 5.32, -6.922], [0.032, 6.228, -6.934], [-5.045, 6.19, -6.88], [-3.778, 5.394, -6.824], [-3.761, 1.856, -6.852], [-6.317, 1.798, -6.862], [-7.55, 2.673, -6.816], [-2.524, 2.638, -6.866], [-1.205, 5.346, -6.898], [-2.496, 6.143, -6.836], [-2.518, 3.589, -5.688], [-3.791, 4.436, -5.671], [-1.242, 0.866, -5.695], [-3.771, 0.872, -5.708], [-1.242, 4.431, -5.66], [-2.499, 0.01, -5.692], [-5.047, 3.571, -5.666], [-7.54, -0.0, -5.68], [-6.307, 4.434, -5.656], [-5.04, 0.024, -5.679], [0.002, 3.554, -5.62], [-6.298, 0.893, -5.644], [-1.26, 1.782, -4.418], [-7.553, 6.229, -4.408], [-6.292, 5.346, -4.408], [-2.52, 2.671, -4.418], [-5.035, 2.665, -4.41], [-5.032, 6.234, -4.412], [-3.776, 5.346, -4.404], [-1.259, 5.345, -4.41], [-2.515, 6.232, -4.408], [-3.774, 1.78, -4.415], [-7.551, 2.664, -4.38], [-6.292, 1.778, -4.392], [0.0, 0.0, -3.147], [-1.259, 4.451, -3.147], [0.0, 3.561, -3.147], [-1.259, 0.89, -3.147], [-5.036, 0.0, -3.147], [-6.294, 4.451, -3.147], [-5.036, 3.561, -3.147], [-6.294, 0.89, -3.147], [-2.518, 0.0, -3.147], [-3.777, 4.451, -3.147], [-2.518, 3.561, -3.147], [-3.777, 0.89, -3.147], [-6.294, 1.78, -1.888], [0.0, 6.231, -1.888], [-6.294, 5.341, -1.888], [0.0, 2.67, -1.888], [-3.777, 1.78, -1.888], [-5.036, 6.231, -1.888], [-3.777, 5.341, -1.888], [-5.036, 2.67, -1.888], [-1.259, 1.78, -1.888], [-2.518, 6.231, -1.888], [-1.259, 5.341, -1.888], [-2.518, 2.67, -1.888], [-5.036, 3.561, -0.629], [-6.294, 0.89, -0.629], [-5.036, 0.0, -0.629], [-6.294, 4.451, -0.629], [-2.518, 3.561, -0.629], [-3.777, 0.89, -0.629], [-2.518, 0.0, -0.629], [-3.777, 4.451, -0.629], [0.0, 3.561, -0.629], [-1.259, 0.89, -0.629], [0.0, 0.0, -0.629], [-1.259, 4.451, -0.629], [-3.777, 5.341, 0.629], [-5.036, 2.67, 0.629], [-3.777, 1.78, 0.629], [-5.036, 6.231, 0.629], [-1.259, 5.341, 0.629], [-2.518, 2.67, 0.629], [-1.259, 1.78, 0.629], [-2.518, 6.231, 0.629], [-6.294, 5.341, 0.629], [-7.553, 2.67, 0.629], [-6.294, 1.78, 0.629], [-7.553, 6.231, 0.629], [-2.518, 0.0, 1.888], [-3.777, 4.451, 1.888], [-2.518, 3.561, 1.888], [-3.777, 0.89, 1.888], [0.0, 0.0, 1.888], [-1.259, 4.451, 1.888], [0.0, 3.561, 1.888], [-1.259, 0.89, 1.888], [-5.036, 0.0, 1.888], [-6.294, 4.451, 1.888], [-5.036, 3.561, 1.888], [-6.294, 0.89, 1.888], [-1.259, 1.78, 3.147], [-2.518, 6.231, 3.147], [-1.259, 5.341, 3.147], [-2.518, 2.67, 3.147], [-6.294, 1.78, 3.147], [-7.553, 6.231, 3.147], [-6.294, 5.341, 3.147], [-7.553, 2.67, 3.147], [-3.777, 1.78, 3.147], [-5.036, 6.231, 3.147], [-3.777, 5.341, 3.147], [-5.036, 2.67, 3.147], [-7.553, 3.564, 4.396], [-1.261, 4.453, 4.401], [-5.034, 0.0, 4.408], [-2.519, 3.562, 4.406], [-1.258, 0.888, 4.407], [-7.545, 0.002, 4.406], [-5.031, 3.562, 4.409], [-2.52, 0.003, 4.407], [-6.29, 4.448, 4.407], [-6.289, 0.894, 4.413], [-3.774, 4.453, 4.412], [-3.778, 0.892, 4.41], [-1.259, 5.344, 5.647], [-7.55, 2.676, 5.644], [-7.553, 6.238, 5.667], [-5.03, 6.234, 5.671], [-1.256, 1.783, 5.661], [-2.517, 6.235, 5.672], [-6.29, 1.788, 5.675], [-2.517, 2.672, 5.676], [-5.033, 2.674, 5.673], [-3.773, 5.348, 5.67], [-3.777, 1.787, 5.667], [-6.291, 5.352, 5.668], [-1.263, 4.442, 6.901], [-7.544, 3.574, 6.902], [-2.521, 3.583, 6.926], [-5.038, 0.004, 6.941], [-0.003, 0.022, 6.934], [-6.291, 4.442, 6.92], [-3.771, 0.896, 6.938], [-2.522, 0.01, 6.945], [-6.291, 0.885, 6.944], [-1.263, 0.88, 6.929], [-5.034, 3.569, 6.948], [-3.781, 4.453, 6.945], [-7.543, 2.632, 8.039], [-1.268, 5.382, 8.039], [-0.029, 6.217, 8.132], [-1.229, 1.796, 8.132], [-5.038, 6.202, 8.17], [-3.773, 1.815, 8.169], [-6.274, 1.791, 8.209], [-2.538, 6.223, 8.211], [-5.008, 2.667, 8.21], [-3.804, 5.347, 8.21], [-6.363, 5.332, 8.212], [-2.448, 2.684, 8.209], [-6.565, 4.664, 9.615], [-2.245, 3.349, 9.61], [-6.172, 6.937, 9.893], [-2.637, 1.073, 9.884], [-4.414, 4.01, 10.052], [-7.454, 2.568, 10.069], [-1.348, 5.46, 10.07], [-6.622, 4.757, 11.854], [-2.198, 3.268, 11.825], [-5.084, 1.854, 11.794], [-3.711, 6.17, 11.8], [-0.636, 0.45, 11.867], [-1.387, 5.425, 13.454], [-7.439, 2.594, 13.437], [-5.908, 6.897, 13.439], [-4.408, 4.012, 13.464], [-2.896, 1.136, 13.454], [-3.658, 6.174, 15.132], [-2.141, 3.29, 15.11], [-0.631, 0.461, 15.139], [-6.692, 4.717, 15.119], [-5.166, 1.854, 15.119], [-5.898, 6.913, 16.824], [-4.373, 4.014, 16.806], [-2.893, 1.184, 16.889], [-1.421, 5.455, 16.817], [-7.443, 2.535, 16.815], [-0.552, 0.445, 18.53], [-6.709, 4.732, 18.216], [-5.206, 1.856, 18.528], [-3.656, 6.143, 18.524], [-2.076, 3.425, 18.537]]}}, {"contact_face": "(110)", "contact_strains_percent": [6.6, -6.7], "area_angstrom2": 53.8, "formula": "C144Ta42", "electron_barrier_eV": 4.37, "hole_barrier_eV": 0.92, "interface_energy_J_per_m2": 2.79, "k_mesh": [4, 4, 1], "largest_force_eV_per_angstrom": 0.207, "relaxation_settled": true, "thickest_mixed_layer_angstrom": 0.0, "contact_atoms": 42, "contact_atoms_over_3.6_angstrom_from_the_semiconductors": 28, "structure_from_the_learned_potential": {"lattice_angstrom": [[2.518, 7.121, 0.0], [-7.553, 0.0, 0.0], [-0.022, -2.316, 29.507]], "species": ["Ta", "Ta", "Ta", "Ta", "Ta", "Ta", "Ta", "Ta", "Ta", "Ta", "Ta", "Ta", "Ta", "Ta", "C", "C", "C", "C", "C", "C", "C", "C", "C", "C", "C", "C", "C", "C", "C", "C", "C", "C", "C", "C", "C", "C", "C", "C", "C", "C", "C", "C", "C", "C", "C", "C", "C", "C", "C", "C", "C", "C", "C", "C", "C", "C", "C", "C", "C", "C", "C", "C", "C", "C", "C", "C", "C", "C", "C", "C", "C", "C", "C", "C", "C", "C", "C", "C", "C", "C", "C", "C", "C", "C", "C", "C", "C", "C", "C", "C", "C", "C", "C", "C", "C", "C", "C", "C", "C", "C", "C", "C", "C", "C", "C", "C", "C", "C", "C", "C", "C", "C", "C", "C", "C", "C", "C", "C", "C", "C", "C", "C", "C", "C", "C", "C", "C", "C", "C", "C", "C", "C", "C", "C", "C", "C", "C", "C", "C", "C", "C", "C", "C", "C", "C", "C", "C", "C", "C", "C", "C", "C", "C", "C", "C", "C", "C", "C", "Ta", "Ta", "Ta", "Ta", "Ta", "Ta", "Ta", "Ta", "Ta", "Ta", "Ta", "Ta", "Ta", "Ta", "Ta", "Ta", "Ta", "Ta", "Ta", "Ta", "Ta", "Ta", "Ta", "Ta", "Ta", "Ta", "Ta", "Ta"], "cartesian_positions_angstrom": [[-5.022, 6.862, -11.252], [-5.012, 3.808, -11.251], [-0.003, 2.785, -11.211], [-4.98, 0.72, -11.215], [-2.467, 4.768, -11.179], [-2.49, 1.737, -11.171], [0.007, 5.833, -11.159], [-6.313, 1.841, -8.896], [-3.765, 5.907, -8.887], [-3.773, 2.793, -8.853], [1.331, 4.736, -8.824], [-1.181, 0.58, -8.804], [-1.236, 6.844, -8.727], [-1.21, 3.681, -8.701], [-1.246, 1.83, -6.942], [-1.245, 5.346, -6.936], [-5.05, 6.194, -6.922], [-2.509, 2.675, -6.916], [0.024, 2.677, -6.917], [-5.027, 2.64, -6.91], [-2.509, 6.213, -6.904], [0.016, 6.221, -6.908], [-3.759, 1.789, -6.908], [-3.768, 5.376, -6.854], [-6.281, 1.814, -6.823], [1.251, 5.362, -6.826], [-3.767, 0.884, -5.682], [-0.002, 0.02, -5.682], [-5.027, 3.58, -5.682], [-2.512, 0.016, -5.67], [-1.256, 0.899, -5.682], [-5.028, 0.011, -5.66], [-2.513, 3.576, -5.67], [-1.249, 4.454, -5.674], [-3.768, 4.45, -5.671], [0.014, 3.584, -5.67], [-6.291, 0.877, -5.662], [1.264, 4.456, -5.638], [-5.026, 2.677, -4.42], [-3.772, 1.782, -4.41], [-2.518, 2.676, -4.411], [-1.263, 5.349, -4.408], [-0.005, 2.674, -4.416], [-1.26, 1.784, -4.41], [-2.521, 6.23, -4.403], [-0.005, 6.236, -4.404], [-5.042, 6.232, -4.412], [-3.783, 5.345, -4.399], [-6.288, 1.787, -4.397], [1.252, 5.346, -4.388], [-2.518, 0.0, -3.147], [-1.259, 4.451, -3.147], [-2.518, 3.561, -3.147], [-3.777, 0.89, -3.147], [-7.553, 0.0, -3.147], [1.259, 4.451, -3.147], [0.0, 3.561, -3.147], [-1.259, 0.89, -3.147], [-5.036, 0.0, -3.147], [-3.777, 4.451, -3.147], [-5.036, 3.561, -3.147], [-6.294, 0.89, -3.147], [-1.259, 1.78, -1.888], [0.0, 6.231, -1.888], [-1.259, 5.341, -1.888], [-2.518, 2.67, -1.888], [-6.294, 1.78, -1.888], [-5.036, 6.231, -1.888], [1.259, 5.341, -1.888], [0.0, 2.67, -1.888], [-3.777, 1.78, -1.888], [-2.518, 6.231, -1.888], [-3.777, 5.341, -1.888], [-5.036, 2.67, -1.888], [0.0, 3.561, -0.629], [-1.259, 0.89, -0.629], [-2.518, 0.0, -0.629], [-1.259, 4.451, -0.629], [-5.036, 3.561, -0.629], [-6.294, 0.89, -0.629], [0.0, 0.0, -0.629], [1.259, 4.451, -0.629], [-2.518, 3.561, -0.629], [-3.777, 0.89, -0.629], [-5.036, 0.0, -0.629], [-3.777, 4.451, -0.629], [1.259, 5.341, 0.629], [0.0, 2.67, 0.629], [-1.259, 1.78, 0.629], [0.0, 6.231, 0.629], [-3.777, 5.341, 0.629], [-5.036, 2.67, 0.629], [-6.294, 1.78, 0.629], [-5.036, 6.231, 0.629], [-1.259, 5.341, 0.629], [-2.518, 2.67, 0.629], [-3.777, 1.78, 0.629], [-2.518, 6.231, 0.629], [-7.553, 0.0, 1.888], [1.259, 4.451, 1.888], [0.0, 3.561, 1.888], [-1.259, 0.89, 1.888], [-5.036, 0.0, 1.888], [-3.777, 4.451, 1.888], [-5.036, 3.561, 1.888], [-6.294, 0.89, 1.888], [-2.518, 0.0, 1.888], [-1.259, 4.451, 1.888], [-2.518, 3.561, 1.888], [-3.777, 0.89, 1.888], [-6.294, 1.78, 3.147], [-5.036, 6.231, 3.147], [1.259, 5.341, 3.147], [0.0, 2.67, 3.147], [-3.777, 1.78, 3.147], [-2.518, 6.231, 3.147], [-3.777, 5.341, 3.147], [-5.036, 2.67, 3.147], [-1.259, 1.78, 3.147], [0.0, 6.231, 3.147], [-1.259, 5.341, 3.147], [-2.518, 2.67, 3.147], [-2.514, -0.004, 4.393], [0.012, 3.563, 4.395], [-1.252, 4.447, 4.405], [-5.04, 0.006, 4.411], [-3.775, 0.89, 4.404], [-0.004, 0.002, 4.403], [-5.03, 3.563, 4.415], [-1.263, 0.895, 4.417], [-2.513, 3.566, 4.412], [-3.774, 4.455, 4.413], [1.273, 4.455, 4.418], [-6.296, 0.895, 4.416], [0.003, 6.223, 5.639], [0.008, 2.664, 5.657], [-1.244, 5.349, 5.664], [-5.03, 6.223, 5.671], [-2.501, 6.225, 5.672], [-3.769, 5.356, 5.673], [-3.772, 1.8, 5.667], [1.267, 5.354, 5.682], [-5.028, 2.662, 5.682], [-6.288, 1.788, 5.68], [-2.511, 2.678, 5.681], [-1.254, 1.804, 5.692], [0.002, 7.133, 6.826], [0.013, 3.593, 6.825], [0.008, 0.023, 6.857], [1.269, 4.417, 6.916], [-3.761, 0.868, 6.901], [-5.014, 3.568, 6.906], [-6.284, 0.857, 6.911], [-1.265, 0.85, 6.931], [-3.761, 4.454, 6.921], [-1.236, 4.453, 6.922], [-2.505, 7.11, 6.94], [-2.5, 3.602, 6.946], [-2.47, 5.444, 8.707], [-5.012, 1.485, 8.729], [-2.44, 2.348, 8.809], [0.071, 6.502, 8.825], [-5.031, 4.552, 8.86], [0.012, 0.545, 8.896], [-0.018, 3.605, 8.9], [-3.78, 0.466, 11.163], [-3.758, 3.493, 11.179], [-3.736, 6.523, 11.188], [-6.25, 2.475, 11.22], [-1.273, 4.539, 11.218], [1.27, 5.564, 11.255], [-1.257, 1.497, 11.256], [-2.51, 2.491, 13.572], [-2.512, 5.539, 13.564], [-5.023, 4.518, 13.572], [0.014, 3.508, 13.576], [-5.026, 1.467, 13.557], [0.014, 0.451, 13.577], [0.006, 6.564, 13.569], [-3.766, 3.5, 15.936], [-3.766, 6.556, 15.939], [1.261, 5.546, 15.942], [-1.252, 4.52, 15.953], [-6.292, 2.493, 15.944], [-1.257, 1.474, 15.952], [-3.769, 0.448, 15.935]]}, "structure_relaxed_in_r2scan": {"lattice_angstrom": [[2.518, 7.121, 0.0], [-7.553, 0.0, 0.0], [-0.004, -2.305, 29.34]], "species": ["Ta", "Ta", "Ta", "Ta", "Ta", "Ta", "Ta", "Ta", "Ta", "Ta", "Ta", "Ta", "Ta", "Ta", "C", "C", "C", "C", "C", "C", "C", "C", "C", "C", "C", "C", "C", "C", "C", "C", "C", "C", "C", "C", "C", "C", "C", "C", "C", "C", "C", "C", "C", "C", "C", "C", "C", "C", "C", "C", "C", "C", "C", "C", "C", "C", "C", "C", "C", "C", "C", "C", "C", "C", "C", "C", "C", "C", "C", "C", "C", "C", "C", "C", "C", "C", "C", "C", "C", "C", "C", "C", "C", "C", "C", "C", "C", "C", "C", "C", "C", "C", "C", "C", "C", "C", "C", "C", "C", "C", "C", "C", "C", "C", "C", "C", "C", "C", "C", "C", "C", "C", "C", "C", "C", "C", "C", "C", "C", "C", "C", "C", "C", "C", "C", "C", "C", "C", "C", "C", "C", "C", "C", "C", "C", "C", "C", "C", "C", "C", "C", "C", "C", "C", "C", "C", "C", "C", "C", "C", "C", "C", "C", "C", "C", "C", "C", "C", "Ta", "Ta", "Ta", "Ta", "Ta", "Ta", "Ta", "Ta", "Ta", "Ta", "Ta", "Ta", "Ta", "Ta", "Ta", "Ta", "Ta", "Ta", "Ta", "Ta", "Ta", "Ta", "Ta", "Ta", "Ta", "Ta", "Ta", "Ta"], "cartesian_positions_angstrom": [[-5.048, 6.812, -11.227], [-5.017, 3.775, -11.223], [-0.052, 2.729, -11.172], [-4.983, 0.669, -11.177], [-2.491, 4.707, -11.137], [-2.52, 1.697, -11.13], [-0.054, 5.795, -11.12], [-6.349, 1.792, -8.868], [-3.82, 5.881, -8.91], [-3.805, 2.766, -8.847], [1.309, 4.671, -8.818], [-1.206, 0.522, -8.773], [-1.255, 6.825, -8.704], [-1.227, 3.654, -8.683], [-1.248, 1.81, -6.935], [-1.242, 5.344, -6.955], [-5.052, 6.191, -6.92], [-2.503, 2.664, -6.918], [0.012, 2.662, -6.897], [-5.046, 2.63, -6.899], [-2.516, 6.193, -6.904], [0.02, 6.234, -6.902], [-3.765, 1.776, -6.913], [-3.772, 5.351, -6.869], [-6.286, 1.803, -6.811], [1.251, 5.363, -6.825], [-3.774, 0.88, -5.679], [-0.001, 0.012, -5.679], [-5.033, 3.57, -5.677], [-2.513, 0.017, -5.667], [-1.252, 0.89, -5.668], [-5.036, 0.001, -5.686], [-2.517, 3.572, -5.687], [-1.251, 4.444, -5.676], [-3.777, 4.437, -5.676], [0.013, 3.576, -5.667], [-6.296, 0.875, -5.656], [1.26, 4.446, -5.643], [-5.034, 2.666, -4.411], [-3.773, 1.784, -4.411], [-2.516, 2.678, -4.414], [-1.254, 5.346, -4.414], [-0.003, 2.673, -4.406], [-1.258, 1.784, -4.41], [-2.514, 6.232, -4.411], [0.004, 6.238, -4.405], [-5.038, 6.23, -4.41], [-3.777, 5.343, -4.408], [-6.298, 1.78, -4.393], [1.258, 5.343, -4.393], [-2.518, 0.0, -3.147], [-1.259, 4.451, -3.147], [-2.518, 3.561, -3.147], [-3.777, 0.89, -3.147], [-7.553, 0.0, -3.147], [1.259, 4.451, -3.147], [0.0, 3.561, -3.147], [-1.259, 0.89, -3.147], [-5.036, 0.0, -3.147], [-3.777, 4.451, -3.147], [-5.036, 3.561, -3.147], [-6.294, 0.89, -3.147], [-1.259, 1.78, -1.888], [0.0, 6.231, -1.888], [-1.259, 5.341, -1.888], [-2.518, 2.67, -1.888], [-6.294, 1.78, -1.888], [-5.036, 6.231, -1.888], [1.259, 5.341, -1.888], [0.0, 2.67, -1.888], [-3.777, 1.78, -1.888], [-2.518, 6.231, -1.888], [-3.777, 5.341, -1.888], [-5.036, 2.67, -1.888], [0.0, 3.561, -0.629], [-1.259, 0.89, -0.629], [-2.518, 0.0, -0.629], [-1.259, 4.451, -0.629], [-5.036, 3.561, -0.629], [-6.294, 0.89, -0.629], [0.0, 0.0, -0.629], [1.259, 4.451, -0.629], [-2.518, 3.561, -0.629], [-3.777, 0.89, -0.629], [-5.036, 0.0, -0.629], [-3.777, 4.451, -0.629], [1.259, 5.341, 0.629], [0.0, 2.67, 0.629], [-1.259, 1.78, 0.629], [0.0, 6.231, 0.629], [-3.777, 5.341, 0.629], [-5.036, 2.67, 0.629], [-6.294, 1.78, 0.629], [-5.036, 6.231, 0.629], [-1.259, 5.341, 0.629], [-2.518, 2.67, 0.629], [-3.777, 1.78, 0.629], [-2.518, 6.231, 0.629], [-7.553, 0.0, 1.888], [1.259, 4.451, 1.888], [0.0, 3.561, 1.888], [-1.259, 0.89, 1.888], [-5.036, 0.0, 1.888], [-3.777, 4.451, 1.888], [-5.036, 3.561, 1.888], [-6.294, 0.89, 1.888], [-2.518, 0.0, 1.888], [-1.259, 4.451, 1.888], [-2.518, 3.561, 1.888], [-3.777, 0.89, 1.888], [-6.294, 1.78, 3.147], [-5.036, 6.231, 3.147], [1.259, 5.341, 3.147], [0.0, 2.67, 3.147], [-3.777, 1.78, 3.147], [-2.518, 6.231, 3.147], [-3.777, 5.341, 3.147], [-5.036, 2.67, 3.147], [-1.259, 1.78, 3.147], [0.0, 6.231, 3.147], [-1.259, 5.341, 3.147], [-2.518, 2.67, 3.147], [-2.518, 0.002, 4.396], [-0.006, 3.557, 4.398], [-1.266, 4.449, 4.406], [-5.042, 0.004, 4.414], [-3.781, 0.893, 4.405], [-0.004, -0.001, 4.411], [-5.038, 3.561, 4.411], [-1.26, 0.891, 4.414], [-2.523, 3.563, 4.409], [-3.781, 4.454, 4.41], [1.258, 4.446, 4.411], [-6.3, 0.891, 4.409], [-0.007, 6.221, 5.645], [-0.01, 2.653, 5.661], [-1.256, 5.354, 5.667], [-5.042, 6.214, 5.678], [-2.516, 6.226, 5.676], [-3.78, 5.351, 5.68], [-3.777, 1.793, 5.67], [1.254, 5.348, 5.68], [-5.035, 2.661, 5.68], [-6.3, 1.784, 5.682], [-2.522, 2.673, 5.67], [-1.27, 1.796, 5.683], [-0.016, 7.141, 6.822], [-0.001, 3.578, 6.816], [-0.007, 0.01, 6.871], [1.238, 4.406, 6.9], [-3.764, 0.887, 6.903], [-5.032, 3.555, 6.915], [-6.302, 0.855, 6.905], [-1.287, 0.85, 6.923], [-3.77, 4.445, 6.914], [-1.255, 4.438, 6.896], [-2.511, 7.126, 6.955], [-2.516, 3.592, 6.933], [-2.486, 5.445, 8.689], [-5.032, 1.498, 8.706], [-2.462, 2.318, 8.775], [0.043, 6.475, 8.818], [-5.064, 4.56, 8.841], [-0.042, 0.551, 8.914], [-0.058, 3.593, 8.872], [-3.831, 0.46, 11.135], [-3.782, 3.502, 11.126], [-3.76, 6.509, 11.139], [-6.255, 2.446, 11.174], [-1.306, 4.512, 11.187], [1.273, 5.547, 11.213], [-1.29, 1.482, 11.227], [-2.543, 2.489, 13.507], [-2.548, 5.526, 13.521], [-5.043, 4.48, 13.523], [0.006, 3.486, 13.501], [-5.055, 1.439, 13.524], [-0.002, 0.418, 13.517], [-0.025, 6.556, 13.496], [-3.778, 3.464, 15.832], [-3.793, 6.536, 15.855], [1.232, 5.524, 15.832], [-1.261, 4.487, 15.822], [-6.333, 2.475, 15.842], [-1.282, 1.444, 15.827], [-3.78, 0.406, 15.818]]}}], "notes_on_the_results": {"notes": ["in 1 of its 3 cells the two crystals have mixed, so the interface isn't abrupt: the barrier there is that of the mixed layer found, and not of the contact's own crystal and face, and the interface energy includes the heat of that reaction, as far as this thin cell and short search let it go"]}, "run_times": ["structure search with the learned potential PET-MAD, 4 runs (108 to 235 atoms): 775 to 1,491 s each on 16 vCPUs (AMD EPYC).", "r²SCAN relaxation in our DFT code, 3 runs (186 to 235 atoms): 288 to 488 s each on 16 vCPUs (AMD EPYC, Intel Xeon).", "r²SCAN single point in our DFT code (235 atoms): 535 s on 16 vCPUs (AMD EPYC).", "r²SCAN single point in our DFT code, 2 runs (186 to 204 atoms): 125 to 248 s each on 16 vCPUs (Intel Xeon)."]}